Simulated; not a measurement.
{"formula": "Sr4MnTaO8", "space_group": "Cmmm", "property": "band gap", "method": {"name": "HSE06, without phonons or spin–orbit coupling, but for the values that name the coupling", "program": "dft", "known_error": "In our tests on 44 magnetic insulators of 3d metals, HSE06 missed the measured gap, mostly an edge of absorption, by 0.7 eV on average, and was usually too wide."}, "notes": ["Whether the gap is direct is judged in the zone of the magnetic cell, which is twice as large as the crystal's primitive cell and folds its bands.", "Excitations within a partly filled d shell can absorb light far below this gap.", "That is with the moments along c, and is only an estimate, since a magnet's band edges may be other states in the two methods.", "The remaining notes are on the crystal's structure and ground state.", "r²SCAN+U can choose the wrong magnetic order, or give one to a crystal that really has none."], "values": {"band_gap_eV": 2.53, "gap_type": "indirect", "least_direct_gap_eV": 2.94, "band_gap_with_spin_orbit_eV": 2.53, "sizes_of_the_largest_moments_within_atomic_spheres_μB": {"Mn": 3.36}}, "structure": {"cell": {"a": 5.663, "b": 12.419, "c": 5.65}, "sites": [["Sr", "4i", 0, 0.3537, 0], ["Sr", "4j", 0, 0.1425, 0.5], ["Mn", "2a", 0, 0, 0], ["Ta", "2c", 0.5, 0, 0.5], ["O", "4i", 0, 0.1566, 0], ["O", "4j", 0, 0.3376, 0.5], ["O", "8o", 0.2557, 0, 0.2554]], "relaxed_in": "r²SCAN+U (U = 1.7 eV on Mn)", "starting_structure": "a guess, made by putting other elements into another crystal's structure, and relaxing or resizing it with learned potentials"}, "ground_state": {"method": "r²SCAN+U", "program": "dft", "energy_above_hull_meV_per_atom": 0, "band_gap_eV": 1.01, "band_gap_with_spin_orbit_eV": 1.02, "magnetic_order": "antiferromagnetic"}, "notes_on_the_results": {"notes": ["Spin–orbit coupling doesn't change the gap in r²SCAN+U on this structure, and so is taken not to change HSE06's."]}, "run_times": {"this_property": ["HSE06 single point with band energies (28 atoms, 18 k-points, bands at 5 k-points, spin-polarised): 71 s on 16 vCPUs (AMD EPYC)."]}}